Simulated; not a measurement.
{"formula": "Ba4Y2Cu5PdO14", "space_group": "Fmmm", "property": "plasma frequency and Fermi velocity", "method": {"name": "r²SCAN+U (U = 3 eV on Cu)", "program": "The DFT code and BoltzTraP2 26.3.1", "known_error": "In our tests on 28 metals, its plasma frequencies missed the measured ones by 13% in the median and were mostly too high, most of all in the magnets Fe and FeSn, at 1.7 and 2.6 times the measured."}, "notes": ["BoltzTraP2 interpolated the bands from 282 irreducible k-points. The sums over the Fermi surface are at 300 K, without spin–orbit coupling. The plasma frequency is Drude's, unscreened. All electrons are taken to have one mean free path λ, which isn't calculated. Correlations that make electrons heavier are left out.", "These figures depend on the U, and this method can leave a real Mott insulator metallic.", "These are the figures of the magnetic order that is given, and can change much with that order.", "The remaining notes are on the crystal's structure and ground state.", "r²SCAN+U can choose the wrong magnetic order, or give one to a crystal that really has none."], "caution": "Some of these results are doubtful; see the notes after them.", "structure": {"cell": {"a": 7.685, "b": 7.786, "c": 23.492}, "sites": [["Ba", "16j", 0.25, 0.25, 0.0945], ["Y", "8f", 0.25, 0.25, 0.25], ["Cu", "4a", 0, 0, 0], ["Cu", "8i", 0, 0, 0.1798], ["Cu", "8i", 0, 0, 0.3197], ["Pd", "4b", 0, 0, 0.5], ["O", "8h", 0, 0.242, 0], ["O", "8i", 0, 0, 0.0789], ["O", "8i", 0, 0, 0.417], ["O", "16m", 0, 0.2497, 0.1893], ["O", "16n", 0.2496, 0, 0.1895]], "relaxed_in": "r²SCAN+U (U = 3 eV on Cu)", "starting_structure": "a calculated one from the Alexandria database"}, "values": {"plasma_frequency_eV": 1.16, "rms_fermi_velocity_1e5_m_per_s": 2.08, "resistivity_times_mean_free_path_1e-16_ohm_m2": 95.1, "lowest_plasma_frequency_eV": 0.22, "highest_plasma_frequency_eV": 1.79, "resistivity_times_mean_free_path_along_best_axis_1e-16_ohm_m2": 48.3, "resistivity_times_mean_free_path_along_worst_axis_1e-16_ohm_m2": null, "spin_polarisation_of_current_percent": 60}, "ground_state": {"method": "r²SCAN+U", "program": "dft", "energy_above_hull_meV_per_atom": 27, "magnetic_order": "ferrimagnetic", "kind_of_order_is_decided_in_this_method": false}, "notes_on_the_results": {"notes": ["The plasma frequency is 1.79 eV along b, 0.89 along a and 0.22 along c, with a root mean square of 1.16.", "The resistivity times λ is 48.3 × 10⁻¹⁶ Ω m² along b, 97.5 along a and 1700 along c, with a harmonic mean of 95.1. A product of over 999 isn't given as a value, since it is only rough, and the k-mesh's noise can make it far too low.", "The mean plasma frequency is 1.04 eV for the majority spin and 0.52 eV for the minority spin, which add in squares. In these sums the two spins have 0.07 and 0.09 states per eV and atom, with root-mean-square velocities of 2.90 and 1.21 × 10⁵ m/s. With one relaxation time, the current's spin polarisation is 60%, in favour of the majority spin.", "The remaining notes are on the crystal's structure and ground state.", "The magnetic order is undecided, since the lowest states are too close to rank with confidence.", "The crystal comes out as a metal with its U, which suits insulators: a U favours moments, and an order of charges or orbitals that would open a gap can be missed."]}, "run_times": {"this_property": ["r²SCAN+U single point with band energies, 5 runs (26 atoms, 400 k-points, spin-polarised): from 46 s (bands at 49 k-points) to 3.7 min (bands at 282 k-points) on 16 vCPUs, summing to 9.8 min.", "BoltzTraP2, band interpolation and Boltzmann transport, 3 runs (26 atoms, 12 bands): from 3 s (282 irreducible k-points) to 4 s (110 irreducible k-points) on 4 vCPUs (AMD EPYC), summing to 11 s.", "Together these used 2.6 vCPU-hours."]}}